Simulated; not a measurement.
{"formula": "C16H24N2NiO10S2", "space_group": "P-1", "property": "relaxed structure and formation energy", "method": {"name": "r²SCAN+rVV10", "program": "dft", "known_error": "On molecular and organic crystals with hydrogen in our tests, none with a Hubbard U, it put 14 formation energies 0.1 eV per atom below their measured enthalpies, and made volumes 5% too small, on average. Its competing phases and elements may have used any of our builds. Put on one zero, their energies agreed within 0.13 meV per atom in nine of ten, but about one magnetic run in fifty ended in another state."}, "notes": ["The hull is built from a list of measured and predicted phases of these elements, in the same method. Most of those were relaxed by a learned potential and then loosely by DFT, which in a few left the potential's cell as it was.", "In our tests the cohesive energies of 22 transition metals missed by 0.4 eV per atom on average, and a compound carries its elements' errors in proportion.", "The formation energy leaves out zero-point energy, which matters with so much hydrogen.", "The cohesive energy is relative to free atoms, and not to free molecules.", "An organic compound can lie far above the hull and still keep, since its bonds change only over high barriers.", "The groups are judged by their atoms' distances, and leave out bonds to metals.", "A label such as H1 counts that element's sites, in the structure's order.", "The formation energy is relative to N₂ molecules, H₂ molecules, ferromagnetic fcc Ni, graphite, O₂ molecules and orthorhombic S₈.", "Our list of phases has no other structure of this formula, so none was compared.", "Without a U, the gap in r²SCAN+rVV10 of a compound with moments on an open d shell can be several times too narrow.", "r²SCAN+rVV10 can choose the wrong magnetic order, or give one to a crystal that really has none."], "caution": "Some of these results are doubtful; see the notes after them.", "structure": {"cell": {"a": 4.741, "b": 8.497, "c": 13.005, "alpha": 86.84, "beta": 78.58, "gamma": 86.1}, "sites": [["N", "2i", 0.2704, 0.7272, 0.7078], ["H", "2i", 0.0749, 0.5708, 0.3296], ["H", "2i", 0.1121, 0.1405, 0.1607], ["H", "2i", 0.1566, 0.7695, 0.0962], ["H", "2i", 0.2075, 0.4148, 0.4834], ["H", "2i", 0.2066, 0.6703, 0.8666], ["H", "2i", 0.2173, 0.1666, 0.5826], ["H", "2i", 0.3026, 0.839, 0.2885], ["H", "2i", 0.3909, 0.0404, 0.1121], ["H", "2i", 0.3699, 0.5264, 0.1518], ["H", "2i", 0.3878, 0.3339, 0.6134], ["H", "2i", 0.4374, 0.7978, 0.0057], ["H", "2i", 0.4546, 1.0071, 0.3201], ["Ni", "1a", 0, 0, 0], ["C", "2i", 0.2576, 0.4856, 0.3201], ["C", "2i", 0.2653, 0.1361, 0.7906], ["C", "2i", 0.3329, 0.4, 0.4053], ["C", "2i", 0.3424, 0.6439, 0.7917], ["C", "2i", 0.4159, 0.2082, 0.5991], ["C", "2i", 0.4227, 0.4627, 0.2205], ["C", "2i", 0.4287, 0.7072, 0.6086], ["C", "2i", 0.4998, 0.1187, 0.6937], ["O", "2i", 0.0499, 0.8296, 0.7184], ["O", "2i", 0.049, 0.2273, 0.7878], ["O", "2i", 0.2304, 0.1086, 0.0917], ["O", "2i", 0.2305, 0.7862, 0.0191], ["O", "2i", 0.3077, 0.0549, 0.8726], ["S", "2i", 0.2972, 0.8262, 0.5136]], "relaxed_in": "r²SCAN+rVV10", "before_relaxation": {"source": "a measured one from the Crystallography Open Database", "space_group": "P-1", "cell": {"a": 4.816, "b": 8.765, "c": 12.956, "alpha": 86.4, "beta": 79.5, "gamma": 84.93}, "sites": [["N", "2i", 0.2733, 0.7267, 0.706], ["H", "2i", 0.1027, 0.5555, 0.3259], ["H", "2i", 0.1207, 0.1252, 0.1514], ["H", "2i", 0.1736, 0.7729, 0.0821], ["H", "2i", 0.2229, 0.4119, 0.4715], ["H", "2i", 0.2315, 0.6597, 0.8586], ["H", "2i", 0.2344, 0.1765, 0.5848], ["H", "2i", 0.327, 0.8489, 0.29], ["H", "2i", 0.3596, 0.0522, 0.1092], ["H", "2i", 0.3794, 0.518, 0.1594], ["H", "2i", 0.388, 0.3194, 0.6136], ["H", "2i", 0.4048, 0.7993, 0.0151], ["H", "2i", 0.4732, 0.9929, 0.3204], ["Ni", "1a", 0, 0, 0], ["C", "2i", 0.2627, 0.4828, 0.3178], ["C", "2i", 0.2643, 0.1364, 0.7919], ["C", "2i", 0.3347, 0.3979, 0.4039], ["C", "2i", 0.3433, 0.6444, 0.7911], ["C", "2i", 0.4142, 0.2087, 0.5999], ["C", "2i", 0.4266, 0.4606, 0.2193], ["C", "2i", 0.4304, 0.7078, 0.6078], ["C", "2i", 0.4942, 0.117, 0.6953], ["O", "2i", 0.0526, 0.8279, 0.7152], ["O", "2i", 0.0554, 0.2286, 0.788], ["O", "2i", 0.22, 0.1052, 0.0946], ["O", "2i", 0.2362, 0.7921, 0.0204], ["O", "2i", 0.3047, 0.0541, 0.8739], ["S", "2i", 0.302, 0.8261, 0.5112]]}}, "values": {"formation_energy_eV_per_atom": -0.429, "energy_above_hull_meV_per_atom": 222, "cohesive_energy_eV_per_atom": 4.58, "band_gap_eV": 3.09, "gap_is_direct": false, "least_direct_gap_eV": 3.12, "density_g_per_cm3": 1.71, "volume_Å3_per_atom": 9.31, "magnetic_order": "ferromagnetic", "kind_of_order_is_decided_in_this_method": false, "net_moment_μB_per_formula_unit": 2.0, "covalent_groups_of_non_metals_per_formula_unit": {"C8H8NO3S": 2, "H2O": 4}, "dimensions_of_bonding": 0, "is_polar": false, "nearest_neighbours_Å": {"H–O": 0.97, "H–C": 1.08, "C–O": 1.25, "N–O": 1.3, "N–C": 1.36, "C–S": 1.74, "Ni–O": 2.03}, "neighbours": {"N": "1 O at 1.30 Å and 2 C at 1.36 and 1.37 Å", "H1, H4, H5, H6, H7, H9, H10 and H12": "1 C at 1.08 to 1.10 Å", "H2, H3 and H8": "1 O at 0.99 to 1.00 Å, facing 1 O at 1.63 to 1.64 Å (O–H···O 162 to 171°)", "H11": "1 O at 0.97 Å, facing 1 O at 2.00 Å (O–H···O 145°)", "Ni": "6 O (2 at 2.03, 2 at 2.06 and 2 at 2.08 Å) [NiO₆ octahedron]", "C1, C3 and C6": "1 H at 1.08 Å and 2 C at 1.38 to 1.39 Å (C–C–C 119 to 120°)", "C2": "2 O at 1.25 and 1.28 Å (124° apart) and 1 C at 1.51 Å", "C4": "1 H at 1.08 Å, 1 N at 1.36 Å and 1 C at 1.38 Å (N–C–C 121°)", "C5": "2 H at 1.09 Å (110° apart), 1 C at 1.52 Å and 1 S at 1.81 Å (C–C–S 108°)", "C7": "1 N at 1.37 Å, 1 C at 1.39 Å (N–C–C 119°) and 1 S at 1.74 Å", "C8": "2 H at 1.09 and 1.10 Å (106° apart) and 2 C at 1.51 and 1.52 Å (C–C–C 112°)", "O1": "1 N at 1.30 Å", "O2": "1 C at 1.25 Å", "O3 and O4": "2 H at 0.97 to 1.00 Å (103 to 110° apart) and 1 Ni at 2.06 to 2.08 Å", "O5": "1 C at 1.28 Å and 1 Ni at 2.03 Å (C–O–Ni 126°)", "S": "2 C at 1.74 and 1.81 Å (100° apart)"}, "lowest_mixture_of_other_formulas": [{"formula": "H2O", "space_group": "R-3", "share_of_atoms": 0.4, "formation_energy_eV_per_atom": -1.067, "structure_is_from": "the Materials Project"}, {"formula": "C", "share_of_atoms": 0.279}, {"formula": "(NH4)2CO3·H2O", "space_group": "Pnma", "share_of_atoms": 0.206, "formation_energy_eV_per_atom": -0.855, "structure_is_from": "OQMD"}, {"formula": "(NH4)2S", "space_group": "Fm-3m", "share_of_atoms": 0.067, "formation_energy_eV_per_atom": -0.377, "structure_is_from": "OQMD"}, {"formula": "NiS2", "space_group": "Pa-3", "share_of_atoms": 0.027, "formation_energy_eV_per_atom": -0.46, "structure_is_from": "the Materials Project"}, {"formula": "Ni3S4", "space_group": "Fd-3m", "share_of_atoms": 0.021, "formation_energy_eV_per_atom": -0.506, "structure_is_from": "the Materials Project"}], "energy_above_that_mixture_meV_per_atom": 222}, "measured": ["Measured at 173 K: a = 4.816 Å, b = 8.765 Å, c = 12.956 Å, α = 86.40°, β = 79.50° and γ = 84.93° (Acta Crystallographica E, 2009; COD 2221302). The relaxed volume is 4.3% smaller. In the measured cell, the relaxed fractional coordinates put every atom but H within 0.07 Å of its measured place, and every H within 0.19 Å. A measured place of H is often rough, above all where it was found with X-rays, which hardly see H and put it too near the atom that it is bonded to."], "notes_on_the_results": {"notes": ["DFT reaches this structure both by itself and after a learned potential has taken the relaxation's first steps. No distortion of lower symmetry was looked for, except any that an order of spins or orbitals brings, so the crystal may be unstable against one.", "The lowest orders that were compared lie within 1 meV per magnetic atom of each other, so in this method the crystal would order only below about 10 K, if at all, unless other pairs of spins couple more strongly.", "The strongest bonds, judged by their lengths, form separate NiC₁₆O₁₀N₂H₂₄S₂ groups, and the shortest contact between those is H–O at 1.63 Å. Between atoms other than H it is O–O at 2.62 Å.", "The magnetic order is undecided, since the lowest states are too close to rank with confidence.", "The band gap runs from the top of the valence bands at the zone-boundary point k = (0.5, 0, 0) in the majority spin to the bottom of the conduction bands at the zone-boundary point k = (0, 0.5, 0.5) in the other. The least direct gap within one spin lies at the zone-boundary point k = (0.5, 0, 0.5). Here k is in the reciprocal axes of the conventional cell."]}, "run_times": {"relaxation_and_ground_state": ["The learned potential PET-OMat, first guess at the structure, which DFT may not use (55 atoms): 35 s on 4 vCPUs (AMD EPYC).", "r²SCAN+rVV10 single point, 19 runs: from 8 s (55 atoms, 18 k-points, light settings) to 41 s (55 atoms, 96 k-points, spin-polarised) on 16 vCPUs, summing to 4.7 min.", "r²SCAN+rVV10 relaxation, 6 runs (spin-polarised): from 16 s (55 atoms, 20 k-points, 2 steps) to 83 s (110 atoms, 48 k-points, 2 steps) on 16 vCPUs (AMD EPYC), summing to 4.7 min.", "r²SCAN+rVV10 single point with band energies, 3 runs (55 atoms, 96 k-points, spin-polarised): from 49 s (bands at 30 k-points) to 71 s (bands at 98 k-points) on 16 vCPUs (AMD EPYC), summing to 3.0 min.", "Together these used 3.4 vCPU-hours."]}}